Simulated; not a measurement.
{"formula": "LaMgNiZn2", "space_group": "Imm2", "property": "orbital make-up of the electronic states", "method": {"name": "r²SCAN, with Löwdin's projections of the states", "program": "our DFT code", "known_error": "In our tests on 61 crystals, our DFT code and VASP agreed within 0.05 eV on a centre and 1 point on a share nine times in ten, but another choice of orbitals often changes a share by 10 to 60% of itself, and typically moves a centre by 0.1 eV, or by 0.3 for an early metal's d and 0.7 for a metal's p."}, "notes": ["Our DFT code projects the states on free atoms' orbitals, made orthogonal by Löwdin's method, and our own script averages over energy, so counts and shares are approximate.", "A shell's centre is the mean energy of the middle 80% of its filled states, over all its element's atoms, and its marks are the means around their 10% and 90% points. Its count includes its share of the bonds, so a formally empty shell has one too.", "In our tests against measurement (in arXiv:1505.05245 and arXiv:2007.11150), r²SCAN put the d states of Zn and Cd 1.6 to 3.2 eV too high.", "Energies are from the Fermi level, and states are counted down to −12 eV, or −17 for La 5d and Zn 3d. A shell may have gaps between its marks, so its centre is a mean and needn't be a level. Weight in a distant band can pull a mark far out, and the centre too.", "Densities of states are of both spins, and are converged to about 5%, except beside narrow peaks and in dips. Those at the Fermi level are averaged over about 0.1 eV, so beside a steep edge they take in its tail.", "The d shell of La is wide enough to take in part of the neighbours' states, so its weight in the filled states and at the Fermi level can be too high.", "The f shell of La is empty in the free atom, so its count is mixed in from other states, and its weight in the filled states and at the Fermi level depends much on the projection."], "caution": "Some of these results are doubtful; see the notes after them.", "values": {"filled_shells": {"La 5d": {"electrons_per_atom": 2.7, "centre_eV": -2.09, "lower_mark_eV": -5.1, "upper_mark_eV": -0.3}, "La 4f": {"electrons_per_atom": 0.2, "centre_eV": -1.34, "lower_mark_eV": -3.5, "upper_mark_eV": -0.2}, "Ni 3d": {"electrons_per_atom": 9.0, "centre_eV": -1.71, "lower_mark_eV": -2.4, "upper_mark_eV": -1.0}, "Zn 3d": {"electrons_per_atom": 10.0, "centre_eV": -7.38, "lower_mark_eV": -7.6, "upper_mark_eV": -7.1}}, "states_at_the_fermi_level_per_eV_per_atom": 0.62, "mean_states_per_eV_per_atom_in_ranges_from_the_fermi_level": {"−1.5 to 0 eV": 0.71, "−0.3 to 0 eV": 0.64, "0 to 0.3 eV": 0.61, "0 to 1.5 eV": 0.57}, "shares_at_the_fermi_level_percent": {"La 5d": 32, "Ni 3d": 15, "La 4f": 4, "Zn 3d": 1, "the rest": 48}, "states_at_the_fermi_level_per_eV_per_atom_of_its_element": {"La 5d": 1.01, "La 4f": 0.12, "Ni 3d": 0.48, "Zn 3d": 0.008}}, "structure": {"cell": {"a": 3.937, "b": 4.087, "c": 12.079}, "sites": [["La", "2a", 0, 0, 0], ["Mg", "2b", 0, 0.5, 0.2343], ["Ni", "2a", 0, 0, 0.5879], ["Zn", "2a", 0, 0, 0.382], ["Zn", "2b", 0, 0.5, 0.7277]], "relaxed_in": "r²SCAN", "starting_structure": "a calculated one from the Alexandria database"}, "ground_state": {"method": "r²SCAN", "program": "our DFT code", "energy_above_hull_meV_per_atom": 67, "magnetic_order": "none"}, "notes_on_the_results": {"notes": ["Within 1.5 eV of the Fermi level the density of states, per eV and atom and averaged over about 0.1 eV, is highest (1.57) at −1.40 eV. It stays above half of that from −2.33 to −1.23 eV, which reaches beyond those 1.5 eV. Within 1.5 eV of the Fermi level it is lowest (0.38) at the upper end of that range.", "The rest of the states lies in shells that aren't named, such as most elements' outer s, or in no orbital, as between the atoms. At the Fermi level it is so large that the named shells are a poor description. Most metals' empty p shells aren't projected on, so their neighbours' counts and shares take in part of that weight."]}, "run_times": {"this_property": ["Our DFT code, r²SCAN single point with density of states (5 atoms, 10×10×10 k-mesh, 18×18×18 k-mesh for the density of states): 26 s on 16 vCPUs (AMD EPYC)."]}}